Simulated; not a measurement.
{"formula": "SmCuO2", "space_group": "R-3m", "property": "band gap", "method": {"name": "HSE06, without phonons or spin–orbit coupling", "program": "our DFT code", "known_error": "In our tests on 80 compounds of Cu or Ag, HSE06 missed the measured gap by 0.35 eV on average, and was usually too narrow."}, "notes": ["HSE06's band edges were sought on its k-mesh, at points where the ground state's bands lie at or near their edges, and where its own levels pointed to a narrower gap. So a place that symmetry doesn't fix is usually taken from those bands, and is only rough.", "Real 4f levels can lie within the gap, and absorb light below it.", "Coordinates of k are in the reciprocal axes of the conventional cell.", "The remaining notes are on the crystal's structure and ground state.", "Sm is calculated as trivalent, with its 4f electrons held in the core, so their moment and levels are left out. Its PAW file is pslibrary's, regenerated with an added f projector that was set by agreement with VASP.", "r²SCAN binds monovalent Cu in oxides too weakly against divalent Cu and the metal, by about 0.1 eV for each Cu atom in our test against measurement. So it makes Cu₂O unstable against CuO and Cu, though the real one is stable. Sm's empty 4f level may really lie below the conduction band, and narrow the gap."], "structure": {"cell": {"a": 3.664, "c": 17.006}, "sites": [["Sm", "3a", 0, 0, 0], ["Cu", "3b", 0, 0, 0.5], ["O", "6c", 0, 0, 0.3941]], "relaxed_in": "r²SCAN", "starting_structure": "a measured one from the Crystallography Open Database"}, "values": {"band_gap_eV": 3.8, "gap_type": "indirect", "valence_top_at": "near k = (0.34, 0.31, 0.5)", "conduction_bottom_at": "zone-boundary point k = (0.5, 0, 0.5)", "least_direct_gap_eV": 3.89, "least_direct_gap_at": "zone-boundary point k = (0.5, 0, 0.5)"}, "ground_state": {"method": "r²SCAN", "program": "our DFT code", "energy_above_hull_meV_per_atom": 35, "band_gap_eV": 2.77, "magnetic_order_without_4f_moments": "none"}, "run_times": {"this_property": ["Our DFT code, HSE06 single point with band energies (4 atoms, 196 k-points, bands at 4 k-points): 31 s on 16 vCPUs (AMD EPYC)."]}}